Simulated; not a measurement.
{"formula": "RuPS", "space_group": "P2_1/c", "property": "large polarons", "method": {"name": "r²SCAN, by Fröhlich's model and Feynman's solution of it, from the band masses, the Born charges and the vibrations at Γ", "program": "dft", "known_error": "In our tests on six simple semiconductors and halides, the electrons' coupling lay within 20% of the value that follows from measurements in five (listed by Devreese, arXiv:cond-mat/0004497) and was half of it in CuCl (whose measured phonon we took from memory), and holes, edges of d or f bands and compounds of Pb, Bi or Po weren't tested."}, "notes": ["Masses are in electron masses, at the polar phonons' energy from each band edge, and α is the Fröhlich coupling. The model leaves out short-range forces, which can trap a carrier whatever its α.", "Here k is in the reciprocal vectors of the cell that is given."], "caution": "Some of these results are doubtful; see the notes after them.", "values": {"electron_frohlich_coupling": 0.309, "electron_polaron_binding_meV": 15, "electron_polaron_mass_m_e": 1.4, "hole_frohlich_coupling": 0.265, "hole_polaron_binding_meV": 13, "hole_polaron_mass_m_e": 0.8, "mean_longitudinal_polar_phonon_meV": 49}, "structure": {"cell": {"a": 5.747, "b": 5.772, "c": 5.812, "beta": 110.7}, "sites": [["Ru", "4e", 0.226, 0.0023, 0.2073], ["P", "4e", 0.3489, 0.1216, 0.6278], ["S", "4e", 0.1646, 0.6211, 0.309]], "relaxed_in": "r²SCAN", "starting_structure": "a calculated one from the Materials Project"}, "ground_state": {"method": "r²SCAN", "program": "dft", "energy_above_hull_meV_per_atom": 92, "magnetic_order": "none"}, "notes_on_the_results": {"notes": ["ε∞ is 17.03 and ε₀ is 23.3, and 1/ε∞ − 1/ε₀, as a mean over directions, is 0.0158. The longitudinal polar modes that screen most lie between 44 and 56 meV.", "Electrons, at Γ: the conductivity mass is 1.3, and α uses ⟨√m⟩² = 1.4, over 2 bands. Summed over the polar modes, α is 0.31, and with a mean phonon of 49 meV the length √(ħ/2mω) is 7.5 Å. The polaron is bound by 15.2 meV, and its mass is 1.4. With the band's anisotropy, the coupling is taken to add to the polaron's mass as α = 0.37 would in a round band. By direction and band, the masses run from about 0.57 to 3.9 or more, so one mass stands for them only roughly.", "Holes, at the zone-boundary point k = (0.5, 0, 0): the conductivity mass is 0.75, and α uses ⟨√m⟩² = 1.0. Summed over the polar modes, α is 0.27, and with a mean phonon of 49 meV the length √(ħ/2mω) is 8.8 Å. The polaron is bound by 13.0 meV, and its mass is 0.80. With the band's anisotropy, the coupling is taken to add to the polaron's mass as α = 0.37 would in a round band. By direction and band, the masses run from about 0.32 to 4.1 or more, so one mass stands for them only roughly. Another valley at the zone-boundary point k = (0, 0.5, 0.5), 0.13 eV further from the gap, is left out.", "With so narrow a calculated gap, ε∞ and a light band's mass can be far off, and the polarons' values with them.", "The remaining notes are on the crystal's structure and ground state.", "The crystal lies 92 meV per atom above another structure of this formula, one from our own calculations in space group P2_1/c too but with its atoms arranged differently.", "At its size, the gap in r²SCAN is typically 20 to 40% too narrow, by our tests, and can be under half the real one."]}, "run_times": {"this_property": ["r²SCAN DFPT Γ-point phonons, permittivity and Born charges with their ground state (12 atoms, 150 k-points, further k-points of its own for the field's response): 54 s on 16 vCPUs (AMD EPYC).", "r²SCAN single point with band energies, 2 runs (12 atoms, 150 k-points, bands at 105 k-points): 9 s each on 16 vCPUs (AMD EPYC).", "r²SCAN single point with band energies, 3 runs (12 atoms, 150 k-points, bands at 15 k-points): 16 to 22 s each on 4 vCPUs (AMD EPYC), summing to 59 s.", "Together these used 23 vCPU-minutes."]}}